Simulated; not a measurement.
{"material": "amorphous Ge₁₇Sb₁₃As₉Se₆₁", "family": "selector and phase-change alloys", "design": {"base": "Se", "second": "Ge", "second_percent": 17, "third": "As", "third_percent": 9, "fourth": "Sb", "fourth_percent": 13}, "nominal_atomic_percent": {"As": 9.0, "Ge": 17.0, "Sb": 13.0, "Se": 61.0}, "method": "A learned potential (a NEP) cooled 6 melts of about 100 atoms (starting temperature 1200 K) at 0.7 K/ps, under 0.3 GPa, and another, PET-MAD, annealed them. r²SCAN+rVV10 then relaxed each glass's atoms and volume at 0 K. The melts were cooled under a load, which was chosen to bring six trial glasses near their measured densities. So fast a quench leaves more disorder than a real glass has, and the composition may really crystallise or unmix. VASP then calculated the cells in r²SCAN+rVV10 at one k-point, without spin. A cell counts as relaxed if no force is over 0.15 eV/Å. A learned potential proposes how the ions follow a strain or a field, and directions in which it slides are pinned. That can leave one cell's modulus a fifth too high. The moduli are Voigt's averages, an upper bound. Neighbours are counted within 0.4 Å of the sum of their covalent radii but not across four-membered rings, and their means are over the atoms. The mean bond length averages each kind of bond's median. The formation energy is from the elements' crystals and molecules, whose runs had their own cutoff and k-meshes, with no correction. The electrons' responses are plain r²SCAN's. The spectrum is of independent electrons on a finer mesh, with the empty bands raised by HSE06's shift. Tauc's line is fitted where α is 100,000 to 400,000 per cm. The index is at 1550 nm, from that spectrum alone. The index leaves out the defects' absorption, below the Tauc gap or under 0.25 eV in r²SCAN. A nearly gapless cell's index can be a fifth from the others'.", "check_against_measurements": {"summary": "Against measurements on chalcogenide films and glasses, this method's mean error, and its root-mean-square error in a change, were: density 3% low and 4% (32 cases, and 1 with no value); Young's modulus 14% low and 20% (32 cases); index 7% high and 11% (18 cases); dielectric constant κ 4% high and 24% (8 cases, and 2 with no value); Tauc gap 22% low and 29% (27 cases). Over amorphous materials of all sorts, they were 1% high and 2% for 50 bond lengths, and 1% high and 13% for 53 coordination numbers. Between like materials the Tauc gap did no better than predicting no change. There were too few cases to judge dielectric constant κ. No formation energy or thermal conductivity was compared.", "properties": {"density": {"bar": "met", "least_change_taken_as_resolved": "10%"}, "Young's modulus": {"bar": "missed, with an error in a change of 20%, against a bar of 13% and 44% for predicting no change", "least_change_taken_as_resolved": "22%"}, "refractive index": {"bar": "missed, with an error in a change of 11%, against a bar of 3.5% and 22% for predicting no change", "least_change_taken_as_resolved": "13%"}, "mean bond length": {"bar": "missed, with an error in a change of 2.7% among films, against a bar of 2% and 22% for predicting no change", "least_change_taken_as_resolved": "4%"}, "mean coordination number": {"bar": "missed, with an error in a change of 13% (15% among films), against a bar of 10% and 69% for predicting no change", "least_change_taken_as_resolved": "17%"}}, "failed": {"Tauc gap, between like materials": "an error in a change of 29%, against a bar of 9% and 24% for predicting no change"}}, "remarks": ["Tauc's line is fitted to the cells' mean r²SCAN spectrum of independent electrons, raised by that much, where α is 100,000 to 400,000 cm⁻¹."], "density_g_per_cm3": {"mean": 4.551, "standard_error": 0.028, "cells": 6}, "youngs_modulus_gpa": {"mean": 16.467, "standard_error": 0.648, "cells": 6}, "refractive_index": {"mean": 2.77, "standard_error": 0.021, "cells": 4}, "static_dielectric_constant": {"mean": 11.477, "standard_error": 0.986, "cells": 4}, "tauc_gap_ev": {"mean": 1.587, "standard_error": 0.027, "cells": 4}, "mean_coordination": {"mean": 2.573, "standard_error": 0.011, "cells": 6}, "mean_bond_length_angstrom": {"mean": 2.468, "standard_error": 0.002, "cells": 6}, "formation_energy_ev_per_atom": {"mean": -0.166, "standard_error": 0.002, "cells": 6}, "reuss_lower_bound_on_youngs_modulus_gpa": 14.644, "neighbours": {"As": {"As": {"number": 0.333, "median_distance_angstrom": 2.515}, "Ge": {"number": 0.167, "median_distance_angstrom": 2.514}, "Sb": {"number": 0.167, "median_distance_angstrom": 2.739}, "Se": {"number": 2.352, "median_distance_angstrom": 2.424}}, "Ge": {"As": {"number": 0.088, "median_distance_angstrom": 2.514}, "Ge": {"number": 0.059, "median_distance_angstrom": 2.514}, "Se": {"number": 3.775, "median_distance_angstrom": 2.378}}, "Sb": {"As": {"number": 0.115, "median_distance_angstrom": 2.739}, "Sb": {"number": 0.026, "median_distance_angstrom": 3.007}, "Se": {"number": 2.897, "median_distance_angstrom": 2.629}}, "Se": {"As": {"number": 0.347, "median_distance_angstrom": 2.424}, "Ge": {"number": 1.052, "median_distance_angstrom": 2.378}, "Sb": {"number": 0.617, "median_distance_angstrom": 2.629}}}, "spectrum": {"note": "Near and below the gap it includes the defect states that so fast a quench leaves.", "photon_energy_ev": [0.6, 1.1, 1.6, 2.1, 2.6, 3.1, 3.6, 4.1, 4.6], "epsilon_2": [0.0, 0.031, 0.522, 1.995, 4.456, 7.176, 8.366, 8.895, 9.085]}, "notes_on_the_results": {"remarks": ["HSE06's highest filled and lowest empty levels at Γ, which may be a defect's, lie 1.27, 1.48, 1.54, 0.97 eV apart in the cells. It puts the six levels on each side of the gap 0.49 eV further apart, on average, than r²SCAN does.", "The cells' own indices are 2.808, 2.718, 2.800, 2.751, and those cells' mean density is 4.548 g/cm³."]}, "run_times": ["melt and quench on a learned NEP in LAMMPS, and an anneal on PET-MAD-S 1.6, 6 runs (100 atoms): 761 to 852 s each on 4 vCPUs (Intel Xeon).", "r²SCAN+rVV10 relaxation in VASP, 6 runs (100 atoms): 706 to 2,463 s each on 16 vCPUs (AMD EPYC, Intel Xeon).", "r²SCAN response to a field in VASP, 4 runs (100 atoms): 1,384 to 2,588 s each on 16 vCPUs (AMD EPYC, Intel Xeon).", "r²SCAN+rVV10 force constants in VASP, 4 runs (100 atoms): 590 to 664 s each on 16 vCPUs (AMD EPYC, Intel Xeon).", "r²SCAN+rVV10 elastic constants in VASP, 6 runs (100 atoms): 673 to 2,272 s each on 16 vCPUs (AMD EPYC, Intel Xeon).", "HSE06 levels in VASP, 4 runs (100 atoms): 214 to 247 s each on 16 vCPUs (AMD EPYC, Intel Xeon).", "r²SCAN optical spectrum in VASP, 4 runs (100 atoms): 505 to 663 s each on 16 vCPUs (AMD EPYC, Intel Xeon)."]}